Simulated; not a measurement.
{"formula": "CaV2O6", "space_group": "C2/m", "property": "point defect", "of": {"defect": "interstitial Ca"}, "method": {"name": "HSE06 supercell at one k-point, with the atoms held where r²SCAN left them after a search in PBEsol, and corrected for its size", "program": "VASP 6.6.1, with our DFT code for the band gap and the permittivities, and pydefect 0.10.1 for the correction", "known_error": "This sort of defect wasn't checked systematically, but donors' levels deeper than 0.1 eV were 0.3 eV from measured ones on average, and anion vacancies' 0.5 eV."}, "notes": ["Charges from +2 to 0 were calculated, in a supercell of 54 atoms whose images lie 9.5 Å apart. There, at one mean-value k-point, away from Γ, VASP relaxed five defect structures with PBEsol, and then, with r²SCAN, the best at each charge that the defect held. A relaxation stops, often at its first step in the second functional, once it is predicted to gain under 4 meV more in the first or 8 meV in the second, and that gain is counted. One that runs out of steps may have up to 50 meV left. The size correction (after Kumagai and Oba) uses a static permittivity of 7.4 to 17.5 by axis.", "Only its likeliest places were calculated, so a lower one may have been missed.", "The remaining notes are on the crystal's structure and ground state.", "In our tests on thirteen oxides of pentavalent V, the gap in r²SCAN was from 13% narrower than the measured one to 30% wider, and more often wider."], "caution": "Some of these results are doubtful; see the notes after them.", "structure": {"cell": {"a": 10.114, "b": 3.636, "c": 7.131, "beta": 103.5}, "sites": [["Ca", "2a", 0, 0, 0], ["V", "4i", 0.2362, 0, 0.6712], ["O", "4i", 0.0902, 0, 0.7284], ["O", "4i", 0.246, 0, 0.3964], ["O", "4i", 0.3601, 0, 0.874]], "relaxed_in": "r²SCAN", "starting_structure": "a calculated one from the Materials Project"}, "values": {"stable_charges": null, "transition_levels": null}, "ground_state": {"method": "r²SCAN", "program": "our DFT code", "energy_above_hull_meV_per_atom": 0, "magnetic_order": "none"}, "notes_on_the_results": {"notes": ["VASP then ran HSE06 on three of the defect's structures and on the perfect cell, with the atoms held. Those are the states that were stable in r²SCAN or might become so, and the hybrid hasn't tested any other charge. The valence-band top is the perfect cell's highest level, moved by r²SCAN's step from its k-point to the true top, and the gap of 4.5 eV is HSE06's by our DFT code.", "Its levels in HSE06 aren't settled, since not every run finished soundly.", "Counting from the valence-band top, the study from r²SCAN's energies, in the same gap, has (+2/+1) at 3.19 eV; (+1/0) not settled.", "These further numbers aren't settled. By HSE06's own states, at +2 and +1, (+2/+1) lies 1.11 eV below the conduction-band bottom.", "The remaining notes are on the crystal's structure and ground state.", "Only estimates put some other structures of this formula higher, so one may still be lower. They rest partly on stored DFT results in our DFT code's r²SCAN and our DFT code's r²SCAN+rVV10, shifted by a fit to the scale of our DFT code's r²SCAN, and partly on a structure that a learned potential relaxed, and DFT didn't."]}, "run_times": {"this_property": ["Our DFT code, r²SCAN single point (9 atoms, 100 k-points): 4 s on 4 vCPUs (AMD EPYC 9R45).", "Our DFT code, HSE06 single point with band energies (9 atoms, 50 k-points, bands at 4 k-points): 35 s on 16 vCPUs (AMD EPYC).", "Our DFT code, r²SCAN single point with band energies (9 atoms, 162 k-points, bands at 4 k-points): 9 s on 4 vCPUs (AMD EPYC).", "Our DFT code, r²SCAN DFPT Γ-point phonons, permittivity and Born charges with their ground state (9 atoms, 100 k-points, 100-point k-mesh for the density and further k-points of its own for the field's response): 62 s on 4 vCPUs (Intel Xeon Platinum 8488C).", "pydefect, finite-size charge corrections, 7 runs: 2 to 3 s each on 4 vCPUs (AMD EPYC), summing to 15 s.", "Its runs, timed or not, include those on the perfect crystal, and the semilocal search for the defect's structures."]}}